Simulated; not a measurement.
{"formula": "C9H11MnN9O2", "space_group": "C2/c", "property": "band gap", "method": {"name": "HSE06, without phonons or spin–orbit coupling", "program": "dft", "known_error": "In our tests on eight chalcogenides of divalent manganese, HSE06 missed the measured gap by 0.3 eV on average, and was about 1 eV too narrow in the one oxide."}, "notes": ["The least direct gap is taken within one spin.", "HSE06's band edges were sought on its k-mesh, at points where the ground state's bands lie at or near their edges, and where its own levels pointed to a narrower gap. So a place that symmetry doesn't fix is usually taken from those bands, and is only rough.", "Excitations within a partly filled d shell can absorb light far below this gap.", "Coordinates of k are in the reciprocal axes of the conventional cell.", "The remaining notes are on the crystal's structure and ground state.", "r²SCAN makes azides too stable beside N₂. So an azide can seem stable though the real one would release energy by giving off N₂.", "r²SCAN+rVV10 can choose the wrong magnetic order, or give one to a crystal that really has none."], "caution": "The crystal's structure or ground state is in some doubt; see the notes after the results.", "values": {"band_gap_eV": 2.84, "gap_type": "between opposite spins", "valence_top_at": "Γ", "conduction_bottom_at": "near k = (0.41, 0.67, −0.43)", "least_direct_gap_eV": 2.95, "least_direct_gap_at": "near k = (0.7, 0, 0.21)"}, "structure": {"cell": {"a": 17.115, "b": 11.692, "c": 6.374, "beta": 106.22}, "sites": [["Mn", "4e", 0, 0.0697, 0.25], ["C", "4e", 0, 0.5015, 0.25], ["C", "8f", 0.0679, 0.323, 0.2527], ["C", "8f", 0.0706, 0.442, 0.2567], ["C", "8f", 0.1386, 0.2533, 0.2446], ["C", "8f", 0.2174, 0.3079, 0.2494], ["O", "8f", 0.1855, 0.0766, 0.2037], ["N", "4e", 0, 0.2654, 0.25], ["N", "8f", 0.0619, 0.0783, 0.6154], ["N", "8f", 0.0796, 0.1725, 0.6913], ["N", "8f", 0.0968, 0.2628, 0.7592], ["N", "8f", 0.123, 0.1457, 0.2235], ["H", "4e", 0, 0.5939, 0.25], ["H", "8f", 0.126, 0.4877, 0.2604], ["H", "8f", 0.1557, 0.0031, 0.1712], ["H", "8f", 0.21, 0.3607, 0.1034], ["H", "8f", 0.2375, 0.3637, 0.3922], ["H", "8f", 0.2363, 0.2559, 0.7475]], "relaxed_in": "r²SCAN+rVV10", "starting_structure": "a measured one from the Crystallography Open Database"}, "ground_state": {"method": "r²SCAN+rVV10", "program": "dft", "energy_above_hull_meV_per_atom": 364, "band_gap_eV": 1.64, "magnetic_order": "ferromagnetic", "kind_of_order_is_decided_in_this_method": false}, "notes_on_the_results": {"notes": ["The valence top is in the majority spin, and the conduction bottom in the other.", "The remaining notes are on the crystal's structure and ground state.", "The magnetic order is undecided, since the lowest states are too close to rank with confidence."]}, "run_times": {"this_property": ["HSE06 single point with band energies (64 atoms, 12 k-points, bands at 5 k-points, spin-polarised): 81 s on 16 vCPUs (AMD EPYC)."]}}